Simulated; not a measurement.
{"formula": "Li4MnHfO6", "space_group": "C2", "property": "magnetic ground state among collinear orders", "method": {"name": "r²SCAN+U (U = 1.7 eV on Mn)", "program": "dft", "known_error": "On oxides and halides with a U in our tests, it told rightly whether a magnet has a net moment or is an antiferromagnet in 158 of 184, missed measured ordered moments by 0.3 μB on average, and gave an order to 10 of 11 that really have none. Its competing phases and elements may have used any of our builds. Put on one zero, their energies agreed within 0.13 meV per atom in nine of ten, but about one magnetic run in fifty ended in another state."}, "notes": ["The moments are spins alone, and a site's is that within a sphere whose radius is about 0.4 of its atom's shortest bond.", "The values with spin–orbit coupling rest on a further run, with no atom moved and the spins started along c. All the others leave it out.", "In our tests on oxides, the gap in r²SCAN with a U missed measured ones by 0.5 eV on average, and was about as often too wide as too narrow."], "caution": "Some of these results are doubtful; see the notes after them.", "values": {"magnetic_order": "ferromagnetic", "kind_of_order_is_decided_in_this_method": false, "net_moment_μB_per_formula_unit": 3.0, "magnetisation_T": 0.32, "site_moments_μB": {"Mn": 2.63}, "with_spin_orbit": {"sizes_of_spin_moments_μB": {"Mn": 2.63}, "net_spin_moment_μB_per_formula_unit": 3.0}, "without_it_on_the_same_k_points": {"sizes_of_spin_moments_μB": {"Mn": 2.63}, "net_spin_moment_μB_per_formula_unit": 3.0}, "list_of_orders": [{"order": "parallel spins", "energy_meV_per_magnetic_atom": 0}, {"order": "spins opposed in all of the Mn–Mn pairs at 5.09 Å, none at 5.12 Å and none at 5.16 Å", "energy_meV_per_magnetic_atom": 0.0}, {"order": "spins opposed in all of the Mn–Mn pairs at 5.09 Å, none at 5.12 Å and half at 5.16 Å", "energy_meV_per_magnetic_atom": 1.0}, {"order": "spins opposed in none of the Mn–Mn pairs at 5.09 Å, all at 5.12 Å and half at 5.16 Å", "energy_meV_per_magnetic_atom": 1.4}]}, "structure": {"cell": {"a": 5.123, "b": 8.957, "c": 5.085, "beta": 108.61}, "sites": [["Li", "2a", 0, 0, 0], ["Li", "2a", 0, 0.2999, 0], ["Li", "2a", 0, 0.6795, 0], ["Li", "2b", 0, 0.8291, 0.5], ["Mn", "2b", 0, 0.162, 0.5], ["Hf", "2b", 0, 0.4946, 0.5], ["O", "4c", 0.2198, 0.3191, 0.7324], ["O", "4c", 0.2353, 0.1574, 0.2727], ["O", "4c", 0.2324, 0.0141, 0.7292]], "relaxed_in": "r²SCAN+U (U = 1.7 eV on Mn)", "starting_structure": "a calculated one from the Open Quantum Materials Database"}, "ground_state": {"method": "r²SCAN+U", "program": "dft", "energy_above_hull_meV_per_atom": 31}, "notes_on_the_results": {"notes": ["By their coarse meshes of k-points, the list's energies can be several meV off.", "The magnetic order is undecided, since the lowest states are too close to rank with confidence. One of them has opposed spins and no net moment, and the values are for another.", "This is the lowest state found from eight collinear starts. The list's distances and energies, per Mn, are from rougher runs with fewer k-points, on the structure relaxed from parallel spins. With the full k-points, and relaxed only where that promised a gain, the best other state lies within 0.1 meV per Mn of it. The gap depends on the order: in r²SCAN+U and on the same k-points, another state, with opposed spins and no net moment, has a gap that is 0.27 eV wider. The list leaves out further states, from +1.8 up."]}}